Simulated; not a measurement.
{"material": "amorphous Si₂₂In₁₇Te₆₁", "nominal_atomic_percent": {"In": 17.0, "Si": 22.0, "Te": 61.0}, "how_its_cells_were_made": "A learned potential (a NEP) cooled 6 melts of about 100 atoms (starting temperature 1200 K) at 0.7 K/ps, under 0.3 GPa, and another, PET-MAD, annealed them. VASP, in r²SCAN+rVV10 without spin, then relaxed each glass's atoms and volume at 0 K. The melts were cooled under a load, which was chosen to bring six trial glasses near their measured densities. So fast a quench leaves more disorder than a real glass has, and the composition may really crystallise or unmix.", "cell": "Number 1 of 6. One cell's values scatter about the glass's.", "atoms_in_the_cell": {"In": 18, "Si": 23, "Te": 64}, "structure": {"method": "A learned potential's quench, last relaxed in r²SCAN+rVV10 by our DFT code.", "cubic_cell_side_angstrom": 15.483, "positions_angstrom": {"In": [[13.47, 4.53, 13.86], [10.94, 9.61, 12.13], [4.67, 6.75, 8.57], [4.6, 0.96, 0.7], [1.66, 5.37, 13.03], [4.94, 10.85, 7.64], [8.22, 12.2, 6.51], [6.79, 2.23, 11.75], [8.09, 14.24, 13.08], [13.44, 0.48, 12.47], [14.5, 2.82, 9.23], [2.34, 14.53, 3.39], [3.8, 12.24, 14.96], [15.25, 5.35, 6.19], [0.42, 15.23, 0.52], [8.74, 5.68, 11.24], [9.75, 2.46, 14.47], [13.52, 13.7, 3.91]], "Si": [[8.43, 9.39, 9.35], [7.27, 9.27, 0.98], [1.26, 9.94, 9.26], [12.91, 5.84, 3.59], [15.08, 6.42, 10.34], [11.65, 11.89, 1.01], [8.38, 3.96, 4.66], [7.02, 3.42, 8.14], [7.98, 2.46, 2.9], [9.63, 11.05, 0.15], [3.7, 8.48, 15.05], [8.49, 0.62, 6.04], [0.95, 6.48, 2.51], [0.57, 14.92, 7.18], [4.02, 7.72, 1.77], [14.62, 1.07, 6.41], [15.05, 12.84, 7.56], [1.45, 7.88, 4.31], [0.82, 15.06, 9.59], [13.54, 8.08, 2.84], [11.21, 4.89, 2.28], [3.56, 14.9, 12.43], [14.91, 13.15, 9.93]], "Te": [[9.41, 6.06, 3.66], [2.33, 6.51, 6.19], [11.43, 5.76, 15.41], [1.55, 13.99, 13.68], [10.46, 2.45, 1.9], [8.26, 8.12, 7.09], [5.35, 13.14, 12.7], [2.85, 14.92, 6.1], [15.06, 7.75, 0.84], [6.56, 1.01, 7.62], [14.84, 9.14, 4.78], [13.93, 1.02, 4.03], [1.79, 5.24, 10.15], [0.85, 2.88, 7.05], [8.88, 11.49, 13.22], [10.04, 14.29, 6.71], [5.64, 12.81, 5.68], [13.06, 12.22, 6.25], [10.1, 2.58, 5.88], [4.69, 13.77, 1.74], [12.76, 0.96, 8.08], [7.45, 0.18, 3.75], [10.85, 10.0, 9.37], [13.07, 5.11, 9.6], [12.69, 13.69, 11.0], [6.16, 3.22, 1.37], [8.6, 0.3, 10.9], [1.59, 11.31, 7.17], [12.95, 9.87, 14.02], [9.47, 8.54, 0.09], [7.26, 11.61, 9.22], [3.29, 9.43, 3.53], [5.25, 3.73, 9.91], [9.65, 9.92, 5.58], [0.3, 12.9, 2.3], [15.07, 4.49, 3.27], [11.03, 13.68, 2.64], [3.3, 14.67, 9.93], [3.63, 9.37, 9.85], [8.56, 0.05, 15.41], [12.52, 5.8, 6.09], [5.7, 8.6, 5.99], [0.43, 3.34, 14.48], [11.69, 2.78, 12.35], [12.02, 10.15, 2.85], [14.9, 8.3, 8.68], [6.36, 4.7, 6.0], [11.12, 6.81, 12.11], [0.41, 1.48, 11.29], [7.9, 11.53, 1.94], [7.7, 4.26, 13.51], [4.11, 6.59, 13.45], [13.33, 0.4, 15.29], [3.08, 5.39, 1.9], [14.8, 7.01, 12.79], [5.74, 9.85, 14.52], [7.06, 7.96, 10.9], [4.31, 1.65, 13.36], [9.29, 4.1, 9.0], [6.43, 7.22, 2.13], [2.06, 1.54, 1.97], [1.91, 10.21, 14.74], [0.54, 11.32, 11.23], [13.16, 12.58, 14.64]]}}, "density": {"method": "The volume that VASP's r²SCAN+rVV10 gave after the learned potential's quench.", "known_error": "It was about 4% under the measured density in 32 chalcogenide glasses and films.", "g_per_cm3": 4.87}, "thermal_conductivity": {"method": "Calculated by the harmonic theory of Allen and Feldman, in r²SCAN+rVV10 without spin, by our plane-wave PAW DFT code. That relaxed the cell's atoms again at its volume, to 0.003 eV/Å, and found its force constants by perturbation theory, at 300 eV and Γ. They were interpolated to 4×4×4 wavevectors, with the long-ranged forces of the Born charges. A mode's diffusivity sums its couplings to the others by the heat flux, and we gave that sum's delta function a Gaussian's standard deviation of 0.32 meV, which is four spacings of the lower half of the modes. The modes have Bose–Einstein statistics, and the structure is frozen at every temperature. Anharmonicity, the long free paths of sound waves, any electrons' heat and a film's interfaces are left out.", "known_error": "It usually reads low, and it failed its check on changes. For about 35 chalcogenide glasses and films at room temperature, it gave a median of about 0.75 of the measured value, and 0.6 to 1.15 for eight in ten. Most bulk selenides read about 0.7, as did Ge₂Sb₂Te₅, the best-measured film, while one laboratory's films and two Te-rich glasses mostly read high. It followed the changes among bulk Ge–Ga–Se glasses, but among like tellurides it did worse than assuming none. Other temperatures are unchecked, and many such glasses soften or crystallise below 600 K.", "at_300_k_w_per_m_k": 0.116, "along_x_y_and_z_at_300_k_w_per_m_k": [0.112, 0.116, 0.121], "by_temperature_w_per_m_k": {"100 K": 0.109, "150 K": 0.113, "200 K": 0.115, "250 K": 0.116, "300 K": 0.116, "400 K": 0.117, "500 K": 0.117, "600 K": 0.118}}, "dielectric_response": {"method": "Perturbation theory in r²SCAN+rVV10 by our DFT code, on one shifted k-point, with the ions' part from the harmonic modes at Γ. One soft mode can dominate that part in a cell.", "known_error": "These weren't checked against measurements, and defect levels in a quenched cell's gap can inflate them. In 99 chalcogenide cells the electronic constant was a median 6% above that of a method in VASP, and the static one 9%.", "electronic_dielectric_constant": 9.37, "static_dielectric_constant": 14.9, "mean_born_charges_e": {"In": 2.72, "Si": 1.6, "Te": -1.34}}, "run_times": ["r²SCAN+rVV10 relaxation, perturbation theory with a field and Allen–Feldman sums in our DFT code (105 atoms): 2,830 s on 16 vCPUs (AMD EPYC)."]}